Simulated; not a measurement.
{"formula": "Fr2Li2CoO4", "space_group": "P-1", "property": "band gap", "method": {"name": "HSE06, without phonons or spin–orbit coupling, but for the values that name the coupling", "program": "dft", "known_error": "In our tests on 44 magnetic insulators of 3d metals, HSE06 missed the measured gap, mostly an edge of absorption, by 0.7 eV on average, and was usually too wide."}, "notes": ["HSE06's band edges were sought on its k-mesh, at points where the ground state's bands lie at or near their edges, and where its own levels pointed to a narrower gap. So a place that symmetry doesn't fix is usually taken from those bands, and is only rough.", "Excitations within a partly filled d shell can absorb light far below this gap.", "That is with the moments along c, and is only an estimate, since a magnet's band edges may be other states in the two methods.", "Coordinates of k are in the reciprocal axes of the conventional cell.", "The remaining notes are on the crystal's structure and ground state.", "Nearly all the compounds of Fr from which the hull is built are copies of like elements' compounds, so a missing competing phase is likelier than usual.", "r²SCAN+U can choose the wrong magnetic order, or give one to a crystal that really has none."], "values": {"band_gap_eV": 3.23, "gap_type": "indirect, but nearly direct", "valence_top_at": "Γ", "conduction_bottom_at": "near k = (0.14, −0.05, 0.45)", "least_direct_gap_eV": 3.24, "least_direct_gap_at": "Γ", "band_gap_with_spin_orbit_eV": 3.21, "sizes_of_the_largest_moments_within_atomic_spheres_μB": {"Co": 3.04, "O": 0.46}}, "structure": {"cell": {"a": 5.758, "b": 5.909, "c": 9.603, "alpha": 84.1, "beta": 75.55, "gamma": 87.29}, "sites": [["Fr", "2i", 0.0089, 0.15, 0.2933], ["Fr", "2i", 0.279, 0.7278, 0.0203], ["Li", "2i", 0.1989, 0.5869, 0.4228], ["Li", "2i", 0.423, 0.1865, 0.4467], ["Co", "2i", 0.3661, 0.3182, 0.7014], ["O", "2i", 0.1414, 0.3568, 0.5945], ["O", "2i", 0.2457, 0.2007, 0.8803], ["O", "2i", 0.3989, 0.861, 0.4058], ["O", "2i", 0.4749, 0.4285, 0.2937]], "relaxed_in": "r²SCAN+U (U = 2.3 eV on Co)", "starting_structure": "a guess, made by putting other elements into another crystal's structure, with its cell estimated from like compounds, by learned potentials and a fit to DFT's volumes"}, "ground_state": {"method": "r²SCAN+U", "program": "dft", "energy_above_hull_meV_per_atom": 10, "band_gap_eV": 1.95, "band_gap_with_spin_orbit_eV": 1.92, "magnetic_order": "antiferromagnetic", "kind_of_order_is_decided_in_this_method": false}, "notes_on_the_results": {"notes": ["The gap with spin–orbit coupling is HSE06's, less the 0.02 eV that the coupling takes from the gap in r²SCAN+U on this structure."]}, "run_times": {"this_property": ["HSE06 single point with band energies (18 atoms, 24 k-points, bands at 5 k-points, spin-polarised): 88 s on 32 vCPUs (Intel Xeon)."]}}